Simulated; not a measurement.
{"formula": "SrZr4(PO4)6", "space_group": "R-3", "property": "point defect", "of": {"defect": "Al on Zr's site", "site": ["Zr", "6c", 0, 0, 0.1496]}, "method": {"name": "HSE06 supercell at one k-point, with the atoms held where r²SCAN left them after a search in PBEsol, and corrected for its size", "program": "VASP 6.6.1, with our DFT code for the band gap and the permittivities, and pydefect 0.10.1 for the correction", "known_error": "Only two deep acceptors' levels were checked, which were 0.06 and 0.13 eV deeper than measured; it binds localised holes less deeply than our study in r²SCAN, by up to 2 eV in the widest gaps."}, "notes": ["Only the nearest neighbours are listed, so longer bonds may be left out.", "The remaining notes are on the crystal's structure and ground state.", "The gap in r²SCAN is typically 20 to 30% too narrow, by our tests."], "caution": "Some of these results are doubtful; see the notes after them.", "values": {"host_band_gap_eV": 6.41, "stable_charges": [0, -1], "further_charges_may_be_stable": true, "transition_levels": [{"charges": "0/-1", "above_valence_band_eV": 0.86, "below_conduction_band_eV": 5.55}]}, "structure": {"cell": {"a": 8.738, "c": 23.458}, "sites": [["Sr", "3a", 0, 0, 0], ["Zr", "6c", 0, 0, 0.1496], ["Zr", "6c", 0, 0, 0.3559], ["P", "18f", 0.0083, 0.2907, 0.7476], ["O", "18f", 0.0025, 0.1822, 0.0881], ["O", "18f", 0.0035, 0.8086, 0.1972], ["O", "18f", 0.0568, 0.2201, 0.4029], ["O", "18f", 0.0652, 0.2187, 0.6975]], "relaxed_in": "r²SCAN", "starting_structure": "a calculated one from the Materials Project"}, "ground_state": {"method": "r²SCAN", "program": "our DFT code", "energy_above_hull_meV_per_atom": 0, "magnetic_order": "none"}, "notes_on_the_results": {"notes": ["Charges from +3 to −1 were calculated, in a supercell of 105 atoms whose images lie 9.3 Å apart. There, at one mean-value k-point, away from Γ, VASP relaxed 17 defect structures with PBEsol, and then, with r²SCAN, the best at each charge that the defect held. A relaxation stops, often at its first step in the second functional, once it is predicted to gain under 4 meV more in the first or 8 meV in the second, and that gain is counted. One that runs out of steps may have up to 50 meV left. The size correction (after Kumagai and Oba) uses a static permittivity of 8.9 to 11.9 by axis. Of two sites it is on the one that is lowest at a charge of −1, by 0.34 eV in PBEsol. Its other charges were started only there, and on another site its levels may differ.", "VASP then ran HSE06 on two of the defect's structures and on the perfect cell, with the atoms held. Those are the states that were stable in r²SCAN or might become so, and the hybrid hasn't tested any other charge. The valence-band top is the perfect cell's highest level, moved by r²SCAN's step from its k-point to the true top, and the gap of 6.4 eV is HSE06's by our DFT code.", "As the Fermi level rises through the gap, the defect's charge goes from 0 to −1. (0/−1) lies 0.86 eV above the valence-band top and 5.55 eV below the conduction-band bottom. No positive state was found to be stable in the gap (but no starting structure put a second hole into the first one's distortion).", "Counting from the valence-band top, the study from r²SCAN's energies, in the same gap, has (0/−1) at 1.74 eV. That study's energy at a charge of 0 isn't plain r²SCAN's, whose self-interaction tends to spread a carrier. The trapped hole's energy is taken from its orbital, as calculated in the same structure without that carrier.", "At a charge of −1, it has 6 O at 1.88 to 2.02 Å, where Zr had 6 O at 2.02 to 2.14 Å. At a charge of 0, with one unpaired electron and 68% of the atoms' spin on one O, it has 6 O at 1.80 to 2.25 Å, where Zr had 6 O at 2.02 to 2.14 Å.", "With self-interaction taken out, the study in r²SCAN traps a hole 1.74 eV from the valence-band top, at a charge of 0. Methods can differ by half an eV or more on such a carrier, even on one structure.", "HSE06 often makes so wide a gap too narrow, by a few tenths of an eV or, in the widest, by over 2 eV, so levels may lie further from one edge or both than is given, and one just inside the true gap may be missed."]}, "run_times": {"this_property": ["Our DFT code, r²SCAN single point (35 atoms, 25 k-points): 13 s on 4 vCPUs (AMD EPYC).", "Our DFT code, HSE06 single point with band energies (35 atoms, 16 k-points, bands at 1 k-point): 96 s on 16 vCPUs (AMD EPYC).", "Our DFT code, r²SCAN single point with band energies (35 atoms, 50 k-points, bands at 4 k-points): 13 s on 16 vCPUs (AMD EPYC).", "Our DFT code, r²SCAN DFPT Γ-point phonons, permittivity and Born charges with their ground state (35 atoms, 25 k-points, further k-points of its own for the field's response): 83 s on 16 vCPUs (AMD EPYC).", "pydefect, finite-size charge corrections, 29 runs: 2 to 5 s each on 4 vCPUs (AMD EPYC), summing to 95 s.", "Its runs, timed or not, include those on the perfect crystal, and the semilocal search for the defect's structures."]}}